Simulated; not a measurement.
{"formula": "MnPd2O6", "space_group": "P-31m", "property": "lattice thermal conductivity", "of": {"temperature_K": 300}, "method": {"name": "the phonons' Boltzmann equation with three-phonon, four-phonon and isotope scattering but none by spins, and wave-like tunnelling between branches, on forces from r²SCAN+rVV10", "program": "The DFT code, phono3py 4.13 and FourPhonon 1.3, with our own scripts for the force constants", "known_error": "In our test of r²SCAN+rVV10 near 300 K on 14 crystals of layers or chains, and none of molecules, it was typically a factor of 1.4 from the measured value, and mostly too high. None of those was a metal or a magnet, or held hydrogen."}, "notes": ["The conductivity is a mean over directions, for the perfect lattice as it is at 0 K, whether or not that survives to this temperature.", "The force constants were fitted to the forces in 100 randomly displaced supercells, with Born charges found by perturbation theory with PBEsol+U, on the crystal as relaxed in that, with a U of 3.9 eV on Mn.", "Across weak bonds the value is the least sure: in three layered crystals, other random supercells moved it by 11 to 24%, and the ratio of the best direction to the worst by up to 37%.", "The forces are those of the ferromagnetic state that was calculated, at 0 K. Heat that the spins carry is left out, and so is their scattering of phonons. That scattering would lower the lattice's part, above all where the spins are disordered. In our test at 300 K, MnF₂, MnO and MnTe, and NiO and Fe₂O₃ with a U, came out at 0.7 to 1.4 times their measured conductivities, but Cr₂O₃ at 3.4 times.", "The strongest bonds set the cubic forces' share, which says little of a loosely held atom.", "The carriers' medians are weighted by the heat that each mode carries, and that of the free path needn't be the product of the other two. These medians follow whichever modes still carry the heat, so more scattering can raise them.", "The carriers' speed along a direction is only its part that way, and the figures that name no direction are of the mean.", "Branches are counted from the lowest at each wavevector.", "The phonons' mesh has 891 wavevectors, and a listed mode's share of the heat is that of all its equivalent wavevectors together. The modes nearest Γ also stand for the longer waves that the mesh misses, so their shares, and those of the lowest frequencies, depend on the mesh.", "Tunnelling between branches is in the conductivity, and is left out of the shares of the heat and of the medians.", "The grains' walls are taken to scatter every phonon. The values by axis within one grain include tunnelling.", "The crystal is taken as perfectly ordered, and any mixing of its elements on one kind of site, as in a solid solution, would usually lower the conductivity, and greatly if their masses differ widely.", "The heat capacity and the diffusivity too are the vibrations' alone.", "Wavevectors q are in the reciprocal axes of the conventional cell.", "The remaining notes are on the crystal's structure and ground state.", "Without a U, the gap in r²SCAN+rVV10 of a compound with moments on an open d shell can be several times too narrow.", "r²SCAN+rVV10 can choose the wrong magnetic order, or give one to a crystal that really has none."], "caution": "The crystal's structure or ground state is in some doubt; see the notes after the results.", "structure": {"cell": {"a": 5.163, "c": 4.27}, "sites": [["Mn", "1a", 0, 0, 0], ["Pd", "2c", "1/3", "2/3", 0], ["O", "6k", 0.3208, 0, 0.2256]], "relaxed_in": "r²SCAN+rVV10", "starting_structure": "a calculated one from the Alexandria database"}, "values": {"conductivity_W_per_m_K": 110, "conductivity_by_axis_W_per_m_K": {"a": 160, "b": 160, "c": 6.6}, "isotopically_pure_conductivity_W_per_m_K": 120, "conductivity_in_100_nm_grains_W_per_m_K": 43, "conductivity_by_axis_within_one_100_nm_grain_W_per_m_K": {"a": 63, "b": 63, "c": 3.0}, "frequency_below_which_heat_is_carried_in_100_nm_grains_cm-1": {"50%": 143, "90%": 286}, "percent_of_heat_by_the_lowest_three_branches_in_100_nm_grains": 61, "lattice_thermal_diffusivity_mm2_per_s": 40, "isochoric_heat_capacity_MJ_per_m3_K": 2.65, "heat_carriers": {"median_free_path_nm": 150, "median_speed_km_per_s": 4.3, "median_lifetime_ps": 26, "percent_of_heat_capacity_that_carries_half_the_heat": 4.7}, "heat_carriers_along_the_best_direction": {"median_speed_km_per_s": 3.7, "median_lifetime_ps": 26, "percent_of_heat_capacity_that_carries_half_the_heat": 2.8}, "heat_carriers_along_the_worst_direction": {"median_speed_km_per_s": 1.4, "median_lifetime_ps": 45, "percent_of_heat_capacity_that_carries_half_the_heat": 0.47}, "frequency_below_which_heat_is_carried_cm-1": {"50%": 111, "90%": 221}, "percent_of_heat_by_frequency_cm-1": {"0 to 50": 10, "50 to 100": 30, "100 to 150": 29, "150 to 200": 17, "200 to 250": 7, "250 to 300": 3, "over 300": 5}, "percent_of_heat_by_branch": {"1": 18, "2": 26, "3": 32, "4": 9, "5": 5, "6": 4, "7 to 27": 7}, "modes_that_carry_the_most_heat": [{"branch": 3, "at": "q = (1/9, 0, 1/11)", "equivalent_wavevectors": 12, "frequency_cm-1": 64, "speed_km_per_s": 7.2, "lifetime_ps": 85, "percent_of_heat": 3.9}, {"branch": 3, "at": "q = (1/9, 0, 0)", "equivalent_wavevectors": 6, "frequency_cm-1": 63, "speed_km_per_s": 7.5, "lifetime_ps": 110, "percent_of_heat": 3.0}, {"branch": 2, "at": "q = (1/9, 0, 1/11)", "equivalent_wavevectors": 12, "frequency_cm-1": 41, "speed_km_per_s": 4.7, "lifetime_ps": 120, "percent_of_heat": 2.5}, {"branch": 3, "at": "q = (1/9, 0, 2/11)", "equivalent_wavevectors": 12, "frequency_cm-1": 68, "speed_km_per_s": 6.7, "lifetime_ps": 54, "percent_of_heat": 1.9}, {"branch": 2, "at": "q = (1/9, 0, 0)", "equivalent_wavevectors": 6, "frequency_cm-1": 39, "speed_km_per_s": 4.8, "lifetime_ps": 140, "percent_of_heat": 1.6}, {"branch": 2, "at": "q = (1/9, 0, 2/11)", "equivalent_wavevectors": 12, "frequency_cm-1": 45, "speed_km_per_s": 4.3, "lifetime_ps": 82, "percent_of_heat": 1.3}, {"branch": 3, "at": "q = (1/9, 0, 3/11)", "equivalent_wavevectors": 12, "frequency_cm-1": 72, "speed_km_per_s": 6.0, "lifetime_ps": 32, "percent_of_heat": 1.0}, {"branch": 3, "at": "q = (2/9, 0, 1/11)", "equivalent_wavevectors": 12, "frequency_cm-1": 124, "speed_km_per_s": 7.0, "lifetime_ps": 27, "percent_of_heat": 1.0}], "heat_capacity_weighted_anharmonic_linewidth_percent_of_frequency": 0.26, "cubic_forces_at_classical_thermal_displacements_percent_of_harmonic": 13, "four_phonon_percent_of_heat_carrying_phonons_scattering": 3, "tunnelling_percent_of_conductivity": 1}, "ground_state": {"method": "r²SCAN+rVV10", "program": "dft", "energy_above_hull_meV_per_atom": 70, "magnetic_order": "ferromagnetic", "kind_of_order_is_decided_in_this_method": false}, "notes_on_the_results": {"notes": ["The conductivity would be 4% higher without four-phonon scattering, and 19% lower in the relaxation-time approximation.", "Our own correction for the longest sound waves, which phono3py's mesh samples poorly, gives 6% of the conductivity.", "By the fitted force constants, the lowest optical mode at Γ is 169 cm⁻¹, with 80% of its kinetic energy on Pd and 20% on O; and the lowest mode of the waves that double the cell, at A, is 40 cm⁻¹, moving the atoms mostly perpendicular to c, with 60% of its kinetic energy on Pd, 25% on O and 16% on Mn. A mode can be low because its atoms are heavy, so these shares needn't show which atom is held most loosely.", "A separate calculation of its harmonic spectrum, by frozen waves, found no imaginary mode at its own wavevectors.", "The remaining notes are on the crystal's structure and ground state.", "The magnetic order is undecided, since the lowest states are too close to rank with confidence.", "The gap depends on the order: in r²SCAN+rVV10 and on the same k-points, another state, with opposed spins and no net moment, has a gap that is 0.20 eV wider."]}, "run_times": {"this_property": ["Drawing of randomly displaced supercells: 1 s on 4 vCPUs (AMD EPYC).", "r²SCAN+rVV10 single point, 104 runs (spin-polarised): from 9 s (27 atoms, 16 k-points) to 56 s (45 atoms, 45 k-points) on 16 vCPUs, summing to 32 min.", "PBEsol+U single point (9 atoms, 96 k-points, spin-polarised): 6 s on 4 vCPUs (AMD EPYC).", "PBEsol+U relaxation, 2 runs (9 atoms, 96 k-points, spin-polarised): 7 s (2 steps) and 20 s (9 steps) on 4 vCPUs (AMD EPYC).", "PBEsol+U relaxation (9 atoms, 392 k-points, spin-polarised, 2 steps): 9 s on 16 vCPUs (AMD EPYC).", "PBEsol+U single point with band energies, 2 runs (9 atoms, 392 k-points, spin-polarised): 14 s (bands at 36 k-points) and 26 s (bands at 84 k-points) on 4 vCPUs (AMD EPYC).", "PBEsol+U DFPT permittivity and Born charges with their ground state (9 atoms, 150 k-points, further k-points of its own for the field's response, spin-polarised): 33 s on 16 vCPUs (AMD EPYC).", "phono3py and FourPhonon, phonon Boltzmann transport with three-phonon scattering and randomly sampled four-phonon processes, after a fit of force constants to given forces (9 atoms, 891 three-phonon q-points): 3.2 min on 16 vCPUs (AMD EPYC).", "Together these used 9.7 vCPU-hours."]}}